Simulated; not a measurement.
{"formula": "MoFe2", "space_group": "P6_3/mmc", "property": "surface energy and work function", "of": {"face": "(0 0 0 1)", "termination": "half a plane of Fe, with Mo at 0.48 Å beneath it as cut"}, "method": {"name": "r²SCAN on a slab", "program": "dft", "known_error": "In our r²SCAN tests on four faces of Fe and Ni, work functions were 0.25 to 1.0 eV too low, and Fe's mean surface energy matched measurement; other magnets' are untested."}, "notes": ["The slab was started in the crystal's magnetic order, and no other was tried at the face.", "The surface stress is rough: in our test on one face of a metal, it went from 0.8 to 1.9 N/m with the mesh and the thickness.", "The moments are sizes, for each element's outermost atoms, however deep those lie. Each is within a sphere whose radius is about 0.4 of its atom's shortest bond, so a change in that bond at the face changes the value by that alone.", "The cut leaves half of one plane on each side, and a face that ends in a whole plane can have very different values.", "The cut breaks 45.0 Mo–Fe (2.79 to 2.81 Å), 15.0 Fe–Fe (2.41 Å) and 15.0 Mo–Mo (2.93 Å) bonds per nm², for the two new faces together.", "The slab is bare and stoichiometric. A learned potential (PET-OMat) chose its cut and starting positions, from which r²SCAN relaxed it. A reconstruction may have been missed, and no other thickness was tried.", "The remaining notes are on the crystal's structure and ground state.", "r²SCAN puts the magnetic metals Cr, Fe and Co too low in energy beside many of their compounds, so one that has been made can seem unstable, most of all where that element is among its competing phases.", "r²SCAN can give a metal moments that are too large, or that the real one lacks, and can choose the wrong order."], "values": {"surface_energy_J_per_m2": 2.92, "work_function_eV": 3.85, "tensile_surface_stress_averaged_over_directions_N_per_m": 0.1, "outer_atoms_move_out_from_slab_middle_A": {"Fe": -0.08}, "moment_within_spheres_of_topmost_atoms_μB": {"Fe": 2.96}, "their_moment_within_spheres_in_the_crystal_μB": {"Fe": 2.72}}, "structure": {"cell": {"a": 4.804, "c": 7.828}, "sites": [["Mo", "4f", "1/3", "2/3", 0.0607], ["Fe", "2a", 0, 0, 0], ["Fe", "6h", 0.8304, 0.6608, 0.25]], "relaxed_in": "r²SCAN", "starting_structure": "a calculated one from the Materials Project", "slab": {"atoms": 48, "thickness_A": 15.7, "surface_cell": {"a": 4.8, "b": 8.32, "gamma": 90.0}}}, "ground_state": {"method": "r²SCAN", "program": "dft", "energy_above_hull_meV_per_atom": 141, "magnetic_order": "ferromagnetic"}, "notes_on_the_results": {"notes": ["Another cut of this face gives 2.74 J/m², as the mean of its two sides.", "Another cut of this face gives 2.94 J/m², as the mean of its two sides."]}, "run_times": {"this_property": ["The learned potential PET-OMat, first guess at the structure, which DFT may not use (12 atoms): 14 s on 4 vCPUs (AMD EPYC).", "The learned potential PET-OMat, screening and relaxations of candidate slabs, 3 runs (at most 96 atoms): from 83 s (1 face) to 2.6 min (12 faces) on 16 vCPUs, summing to 5.5 min.", "r²SCAN relaxation in a fixed cell (36 atoms, 40 k-points, spin-polarised, cell with vacuum, 6 steps): 1.8 min on 16 vCPUs (AMD EPYC).", "r²SCAN single point, 2 runs (spin-polarised): 82 s (36 atoms, 84 k-points, cell with vacuum) and 3.3 min (24 atoms, 864 k-points) on 16 vCPUs (AMD EPYC).", "r²SCAN single point, 2 runs (12 atoms, spin-polarised): 48 s (1,296 k-points) and 2.2 min (1,344 k-points) on 4 vCPUs (Intel Xeon 6975P-C).", "r²SCAN relaxation in a fixed cell, 5 runs (spin-polarised, cell with vacuum): from 55 s (24 atoms, 64 k-points, 6 steps) to 6.1 min (72 atoms, 24 k-points, 6 steps) on 16 vCPUs (AMD EPYC), summing to 17 min.", "r²SCAN single point, 7 runs (spin-polarised): from 63 s (24 atoms, 144 k-points, cell with vacuum) to 7.1 min (72 atoms, 48 k-points, cell with vacuum) on 16 vCPUs, summing to 22 min.", "Together these used 14 vCPU-hours.", "These runs were for 6 cuts of its faces together."]}}